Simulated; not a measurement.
{"formula": "CsSrCo2Br8", "space_group": "P-1", "property": "effective masses", "method": {"name": "r²SCAN+U+rVV10 without spin–orbit coupling or phonons, as the bare bands' conductivity masses, averaged over each edge's carriers at 300 K", "program": "The DFT code and BoltzTraP2 26.3.1"}, "notes": ["A carrier's mass is the harmonic mean over directions.", "The distance to the next band is the least at one k-point, among the states within 0.1 eV of the edge.", "The moments are held in their order, which a real crystal may have lost at 300 K. Another order, even of nearly the same energy, can halve or double a heavy mass.", "Values are capped at 50 mₑ. A heavier mass is only rough, and the interpolation's noise can make it far too light.", "These masses can depend strongly on the U, and with the same U two codes differed by a quarter in one of our tests. Real carriers in such a crystal may hop as small polarons, which are left out.", "The remaining notes are on the crystal's structure and ground state.", "A non-collinear magnetic order, of which none was calculated, may be lower.", "In our tests on five chlorides and bromides, the gap in r²SCAN with a U was up to 1.5 eV too narrow.", "r²SCAN+U+rVV10 can choose the wrong magnetic order, or give one to a crystal that really has none.", "With a U, an order of the d orbitals can distort a crystal far more than it really does."], "caution": "Some of these results are doubtful; see the notes after them.", "structure": {"cell": {"a": 6.855, "b": 6.945, "c": 10.384, "alpha": 107.76, "beta": 90.55, "gamma": 119.02}, "sites": [["Cs", "1a", 0, 0, 0], ["Sr", "1f", 0.5, 0, 0.5], ["Co", "2i", 0.2687, 0.4938, 0.752], ["Br", "2i", 0.0765, 0.8789, 0.3159], ["Br", "2i", 0.2217, 0.7834, 0.6984], ["Br", "2i", 0.3669, 0.6236, 0.0002], ["Br", "2i", 0.4101, 0.5154, 0.3296]], "relaxed_in": "r²SCAN+U+rVV10 (U = 2.3 eV on Co)", "starting_structure": "a calculated one from the Alexandria database"}, "values": {"electron_mass_mₑ": "over 50", "electron_masses_by_direction_mₑ": {"at 6° from a": 32, "at 7° from c": "over 50", "at 3° from the normal to the ac plane": "over 50"}, "electron_density_of_states_mass_mₑ": 11, "effective_density_of_conduction_states_at_300_K_per_cm3": 9.1e+20, "distance_to_the_next_conduction_band_of_its_spin_eV": 2.54, "hole_mass_mₑ": 8.1, "hole_masses_by_direction_mₑ": {"at 6° from c": 4.2, "at 15° from [1−10]": 12, "at 21° from [110]": 20}, "hole_density_of_states_mass_mₑ": 9.2, "effective_density_of_valence_states_at_300_K_per_cm3": 7e+20, "distance_to_the_next_valence_band_of_its_spin_eV": 0.0}, "ground_state": {"method": "r²SCAN+U+rVV10", "program": "dft", "energy_above_hull_meV_per_atom": 96, "magnetic_order": "antiferromagnetic"}, "notes_on_the_results": {"notes": ["Electrons: 31.9 mₑ at 6° from a, 91 at 7° from c and 790 at 3° from the normal to the ac plane, with a harmonic mean of 69. Their density-of-states mass, with all bands and valleys, is 11.0 mₑ. At the edge's own wavevector, the next band of its spin lies 2.55 eV higher. Among the states within 0.1 eV of the edge, that vertical distance falls to about 2.54 eV.", "The gap of these bands, 0.37 eV, is well under HSE06's, 1.01, but HSE06 can overstate the gaps of such compounds, so either may be the nearer.", "The real crystal may be a metal, without these band edges.", "The magnetic cell is twice as large as the crystal's primitive cell. That folds the bands, so the next band can be the same one, brought from another wavevector.", "The remaining notes are on the crystal's structure and ground state.", "The crystal's relaxation began in space group R-3 with 12 atoms in the primitive cell, and didn't keep that symmetry."], "on_the_method": {"known_error": "We have no test on magnets or on bands as narrow as its electrons' and holes', whose masses depend strongly on the functional and the U, and whose real carriers often hop as small polarons."}}, "run_times": {"this_property": ["r²SCAN+U+rVV10 single point with band energies, 5 runs (24 atoms, 54 k-points, spin-polarised): from 40 s (bands at 37 k-points) to 2.8 min (bands at 320 k-points) on 16 vCPUs (Intel Xeon), summing to 10 min.", "BoltzTraP2, band interpolation and Boltzmann transport (24 atoms, 22 bands, 563 irreducible k-points): 5 s on 4 vCPUs (AMD EPYC).", "Together these used 2.8 vCPU-hours."]}}